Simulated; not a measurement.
{"formula": "KNaBe2F6", "space_group": "C2/c", "property": "relaxed structure and formation energy", "method": {"name": "r²SCAN", "program": "dft", "known_error": "On oxides and halides in our tests, it missed measured formation enthalpies by 0.07 eV per atom and volumes by 1% on average. Its competing phases and elements may have used any of our builds. Put on one zero, their energies agreed within 0.13 meV per atom in nine of ten, but about one magnetic run in fifty ended in another state."}, "notes": ["A learned potential took the relaxation's first steps, and DFT finished it. No distortion of lower symmetry was looked for, except any that an order of spins or orbitals brings, so the crystal may be unstable against one.", "The hull is built from a list of measured and predicted phases of these elements, in the same method. Most of those were relaxed by a learned potential and then loosely by DFT, which in a few left the potential's cell as it was.", "A label such as F1 counts that element's sites, in the structure's order.", "The formation energy is relative to bcc K, bcc Na, hcp Be and F₂ molecules.", "Our list of phases has no other structure of this formula, so none was compared.", "The gap of a halide in r²SCAN is typically 25 to 35% too narrow, by our tests."], "values": {"formation_energy_eV_per_atom": -3.358, "energy_above_hull_meV_per_atom": 0, "cohesive_energy_eV_per_atom": 4.84, "band_gap_eV": 8.27, "gap_is_direct": true, "least_direct_gap_eV": 8.27, "density_g_per_cm3": 2.64, "volume_Å3_per_atom": 12.22, "magnetic_order": "none", "dimensions_of_bonding": 3, "is_polar": false, "nearest_neighbours_Å": {"Be–F": 1.51, "Na–F": 2.27, "K–F": 2.66}, "neighbours": {"K": "10 F (8 at 2.66 to 2.77 and 2 at 3.24 Å) [2 more F at 3.56 Å]", "Na": "6 F (2 at 2.27 and 4 at 2.29 Å) [NaF₆ octahedron, angles 76 to 107°]", "Be": "4 F (2 at 1.51, 1 at 1.61 and 1 at 1.63 Å) [BeF₄ tetrahedron, angles 104 to 117°]", "F1": "1 Be at 1.51 Å, 2 Na at 2.27 and 2.29 Å and 1 K at 2.66 Å", "F2": "1 Be at 1.51 Å, 1 Na at 2.29 Å and 2 K at 2.67 and 3.24 Å", "F3": "2 Be at 1.61 and 1.63 Å (140° apart) and 2 K at 2.75 and 2.77 Å"}, "shortest_distances_of_other_pairs_Å": {"Be–Be": 3.04, "Na–Na": 3.25, "K–Na": 3.27, "Na–Be": 3.34, "K–Be": 3.34}, "lowest_mixture_of_other_formulas": [{"formula": "KBeF3", "space_group": "P2_12_12_1", "share_of_atoms": 0.5, "formation_energy_eV_per_atom": -3.383, "structure_is_from": "the Materials Project"}, {"formula": "NaBeF3", "space_group": "C2/c", "share_of_atoms": 0.5, "formation_energy_eV_per_atom": -3.33, "structure_is_by_analogy": true}], "energy_above_that_mixture_meV_per_atom": -2}, "structure": {"cell": {"a": 9.879, "b": 9.852, "c": 5.098, "beta": 99.9}, "sites": [["K", "4e", 0, 0.1894, 0.25], ["Na", "4e", 0, 0.6024, 0.25], ["Be", "8f", 0.2177, 0.0842, 0.786], ["F", "8f", 0.1271, 0.419, 0.1632], ["F", "8f", 0.1494, 0.2206, 0.734], ["F", "8f", 0.1622, 0.0107, 0.0288]], "relaxed_in": "r²SCAN", "before_relaxation": {"source": "a calculated one from the Alexandria database", "space_group": "C2/c", "cell": {"a": 10.058, "b": 10.06, "c": 5.19, "beta": 100.17}, "sites": [["K", "4e", 0, 0.1888, 0.25], ["Na", "4e", 0, 0.6025, 0.25], ["Be", "8f", 0.2177, 0.0834, 0.7849], ["F", "8f", 0.1282, 0.4176, 0.1634], ["F", "8f", 0.1476, 0.217, 0.7305], ["F", "8f", 0.1641, 0.0115, 0.0288]]}}, "notes_on_the_results": {"notes": ["Through its 6 F, Na shares edges with 2 Na, and corners with 6 Be. Through its 4 F, Be shares corners with 3 Na and 2 Be (Be–F–Be 140°). That count leaves out K.", "The relaxed crystal is itself among the listed phases, one from Alexandria.", "No moments survive from a start with parallel spins.", "The band gap is direct, at Γ. The valence bands are as high at the zone-boundary point k = (0, 1, 0), to within 0.01 eV. Here k is in the reciprocal axes of the conventional cell."]}, "run_times": {"relaxation_and_ground_state": ["The learned potential PET-MAD, first guess at the structure, which DFT may not use (20 atoms): 16 s on 4 vCPUs (AMD EPYC).", "r²SCAN single point (20 atoms, 40 k-points, spin-polarised): 9 s on 4 vCPUs (AMD EPYC).", "r²SCAN single point (20 atoms, 196 k-points): 9 s on 16 vCPUs (AMD EPYC).", "r²SCAN relaxation (20 atoms, 40 k-points, 5 steps): 11 s on 16 vCPUs (AMD EPYC).", "r²SCAN single point with band energies (20 atoms, 40 k-points, bands at 97 k-points): 8 s on 16 vCPUs (AMD EPYC).", "r²SCAN single point with band energies (20 atoms, 40 k-points, bands at 31 k-points): 20 s on 4 vCPUs (Intel Xeon).", "Together these used 10 vCPU-minutes."]}}